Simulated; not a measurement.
{"formula": "BaCuSeF", "space_group": "P4/nmm", "property": "point defect", "of": {"defect": "Ba on Cu's site"}, "method": {"name": "DD-RSH-CAM supercell at one k-point, with the atoms held where r²SCAN left them after a search in PBEsol, and corrected for its size", "program": "VASP 6.6.1, with our DFT code for the band gap and the permittivities, and pydefect 0.10.1 for the correction", "known_error": "This sort of defect wasn't checked systematically, but donors' levels deeper than 0.1 eV were 0.4 eV from measured ones on average, and anion vacancies' 0.2 eV."}, "notes": ["Charges from +1 to −1 were calculated, in a supercell of 64 atoms whose images lie 11.9 Å apart. There, at one mean-value k-point, away from Γ, VASP relaxed eleven defect structures with PBEsol, and then, with r²SCAN, the best at each charge that the defect held. A relaxation stops, often at its first step in the second functional, once it is predicted to gain under 4 meV more in the first or 8 meV in the second, and that gain is counted. One that runs out of steps may have up to 50 meV left. The size correction (after Kumagai and Oba) uses a static permittivity of 12.3 to 13.3 by axis.", "This Ba has its usual valence at a charge of +1, so at −1 the last electrons may be trapped on the host's atoms beside it. Only the nearest neighbours are listed, so longer bonds may be left out.", "The remaining notes are on the crystal's structure and ground state.", "r²SCAN puts Cu's and Ag's filled d levels too high, so such a compound's gap is typically 0.6 to 1.1 eV too narrow, and can close."], "caution": "Some of these results are doubtful; see the notes after them.", "values": {"host_band_gap_eV": 3.42, "stable_charges": null, "transition_levels": [{"charges": "+1/-1", "above_valence_band_eV": null, "below_conduction_band_eV": null}]}, "structure": {"origin_choice": 2, "cell": {"a": 4.221, "c": 9.17}, "sites": [["Ba", "2c", 0.25, 0.25, 0.3288], ["Cu", "2a", 0.75, 0.25, 0], ["Se", "2c", 0.25, 0.25, 0.8483], ["F", "2b", 0.75, 0.25, 0.5]], "relaxed_in": "r²SCAN", "starting_structure": "a calculated one from the Materials Project"}, "ground_state": {"method": "r²SCAN", "program": "our DFT code", "energy_above_hull_meV_per_atom": 0, "magnetic_order": "none"}, "notes_on_the_results": {"notes": ["VASP then ran DD-RSH-CAM on two of the defect's structures and on the perfect cell, with the atoms held. Those are the states that were stable in r²SCAN or might become so, and the hybrid hasn't tested any other charge. The valence-band top is the perfect cell's highest level, moved by r²SCAN's step from its k-point to the true top, and the gap of 3.4 eV is DD-RSH-CAM's by our DFT code. DD-RSH-CAM's share of exact exchange falls from 100% at short range to 18% at long range, which is the inverse of the crystal's electronic permittivity, and is half way between at 0.4 Å. In our tests DD-RSH-CAM gives Cu₂O its measured gap, but makes those of CuCl, CuBr and CuI 0.5 to 0.8 eV too wide.", "As the Fermi level rises through the gap, the defect's charge seems to go from +1 to −1. (+1/−1) isn't settled: at a charge of 0, the search for a trapped electron found only one that has at most a quarter of its orbital on any one atom, and whose depth this method can't give. Such a carrier can still be a small polaron that one atom shares with its neighbours. By r²SCAN or r²SCAN+rVV10, with the self-interaction taken out, most that we examined had over two thirds of their orbital on seven atoms. Whatever that state's energy, the charges +1 and −1 cross 2.97 eV above the valence-band top and 0.44 eV below the conduction-band bottom, so the donor level is at least that deep. The charge of −1 may not be stable at all, since the state at a charge of 0 may lie lower.", "Counting from the valence-band top, the study from r²SCAN's energies, in HSE06's gap of 2.5 eV, has (+1/−1) unsettled at 2.16 eV.", "At a charge of +1, it has 4 Se at 2.89 to 3.02 Å and 4 Cu at 3.27 to 3.45 Å, where Cu had 4 Se at 2.53 Å and 4 Cu at 2.99 Å, and lies 0.4 Å off the site, and 2 Cu atoms have moved 0.7 to 0.8 Å away from the defect's site. At a charge of −1, it has 4 Se at 2.92 to 3.01 Å, 5 Cu at 3.10 to 3.44 Å and 1 Ba at 3.56 Å, where Cu had 4 Se at 2.53 Å, 4 Cu at 2.99 Å and 1 Ba at 3.68 Å, and lies 0.4 Å off the site, and one Se atom has moved 0.9 Å away from the defect's site."]}, "run_times": {"this_property": ["Our DFT code, r²SCAN DFPT permittivity and Born charges with their ground state (8 atoms, 100 k-points, further k-points of its own for the field's response): 78 s on 4 vCPUs (AMD EPYC).", "Our DFT code, RPA@r²SCAN dielectric matrix at one q-point with its ground state (8 atoms, 4 k-points, 682 empty bands, 150 eV screening cutoff): 12 s on 16 vCPUs (AMD EPYC).", "Our DFT code, DD-RSH-CAM single point (8 atoms, 64 k-points): 38 s on 16 vCPUs (AMD EPYC).", "Our DFT code, r²SCAN single point (8 atoms, 64 k-points): 8 s on 4 vCPUs (AMD EPYC).", "Our DFT code, HSE06 single point (8 atoms, 64 k-points): 27 s on 16 vCPUs (AMD EPYC).", "Our DFT code, r²SCAN single point with band energies (8 atoms, 128 k-points, bands at 4 k-points): 11 s on 4 vCPUs (AMD EPYC).", "Our DFT code, r²SCAN DFPT Γ-point phonons, permittivity and Born charges with their ground state (8 atoms, 100 k-points, further k-points of its own for the field's response): 45 s on 16 vCPUs (AMD EPYC).", "pydefect, finite-size charge corrections, 18 runs: 2 to 4 s each on 4 vCPUs, summing to 50 s.", "Its runs, timed or not, include those on the perfect crystal, and the semilocal search for the defect's structures."]}}